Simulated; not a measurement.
{"material": "amorphous InGaZnO₄", "defect": "In in place of Ga", "method": "These results are calculated by density functional theory, in the hybrid HSE06 unless a key names another functional. The film is modelled by 6 periodic cells, with no surface, which were chosen from 8 for a low energy and a wide gap. First the learned potential PET-MAD-S 1.6 quenched them from the melt at about 60 K/ps, with springs to keep hot anions from pairing. r²SCAN then aged each by keeping whichever of over 100 local disturbances lowered it, and r²SCAN+rVV10 relaxed it to zero stress. Plain r²SCAN then relaxed its atoms once more. Each site is a random Ga atom of a cell. The film only relaxes about the defect, and isn't melted or annealed with it, so an impurity that was there during growth may be bonded otherwise. Our plane-wave PAW DFT code relaxed each charge at fixed volume and spin, first in r²SCAN (500 eV) from distorted starts and from the neighbouring charges' structures, and then in HSE06 (450 eV) from the best of those, at the k-point (¼, ¼, ¼), with Γ too for the band edges. Spin–orbit coupling and zero-point motion are left out. Charged cells have Kumagai and Oba's correction, and vertical levels that of Gake et al., both in our own code, with the film's dielectric constants from perturbation theory in r²SCAN, at Γ in one to three of its cells.", "known_error": "In our tests, mostly on vacancies, H and main-group guests in oxides and nitrides, a site's thermodynamic level in HSE06 moved by 0.05 eV in VASP at the same structures (root mean square), by 0.2 in a cell four times as large, and by 0.2 with 60% more starts, which moved a mean of six sites by 0.1. Most hardly moved, and a few by 1 eV or more. Those starts moved HSE06's vertical levels by 0.4 eV, and formation energies in both HSE06 and r²SCAN by 0.2, apart from two sites in Si₃N₄. Where we compared them, HSE06's gaps of such cells lay from about 1.5 eV under measured ones (SiO₂ and AlN) to about 1 over (Nb₂O₅), so whether a level near an edge is in a real film's gap isn't settled.", "check_against_measurements": "In HSE06, eleven vertical levels in amorphous oxides were 0.9 eV from measured absorption, photoemission and detrapping energies (root mean square), which misses our bar of 0.6, though an absorption also has the attraction that these leave out. The error in a change was 1.2 eV, against 2.1 for predicting none. HSE06's thermodynamic levels in two silicate glasses failed against redox potentials in melts: under 80% of pairs were in order, and changes were worse than predicting none. A melt compensates each charge and these cells don't, and the errors follow the defect's charge, by about 1 eV for each unit.", "definitions": "A level is the Fermi level at which two relaxed charges are equal in energy, whatever barrier lies between them. A vertical level keeps the atoms of its first charge, and has no attraction between electron and hole. Each method's edges are its own highest filled and lowest empty levels of the same cell with nothing added. They can be tail states, and they and the film's own traps can lie on the miscoordinated atoms that a fast quench leaves. U is the level at which a charge gains an electron less that at which it loses one. It is given only at sites where every carrier is on or beside the defect, and the spin on the In changes in both steps with no bond between anions made or broken, so its mean needn't be the difference of the mean levels. A carrier counts as spread if under about half of it lies in a sphere of 15 atoms' volume. So small a cell can't hold a shallow, hydrogen-like state. A state with no unpaired electron is spin-restricted. Each method has its own state of each charge, which is the lowest that it found, except that one with a spread carrier has to be 0.7 eV lower to count, and one with a carrier trapped elsewhere 0.5 eV. Charges that weren't tried can be lower, as the film itself can trap further carriers. A bond is any contact within 0.45 Å of the covalent radii's sum that no third atom bridges at over 80°. Formation energies have the Fermi level at the method's own valence edge, and exchange atoms with tetragonal In and α-Ga. They leave out what the glass itself gained, where undoing the defect shows a gain. If the In held all the change, its formal valence would be the charge plus 3. An atom's spin or share is that in its Voronoi cell.", "charges_tried": ["+1", "0", "−1", "−2"], "site": "1 of 6", "place_angstrom": [6.26, 7.88, 3.9], "bonds_of_the_Ga_that_was_there_in_r2scan": "O at 1.84, O at 1.86, O at 1.93, O at 1.94, O at 2.19 Å", "the_host_cells_atoms_by_number_of_bonds_in_r2scan": {"Ga": {"4": 6, "5": 8, "6": 1}, "In": {"5": 6, "6": 9}, "O": {"2": 1, "3": 20, "4": 38, "5": 1}, "Zn": {"4": 11, "5": 3, "6": 1}}, "structure_before_relaxing_made_from_the_r2scan_host": {"lattice_angstrom": [[10.942, -0.154, -0.306], [-0.154, 10.827, 0.158], [-0.302, 0.157, 10.75]], "positions_angstrom": {"Ga1": [3.92, 10.62, 8.98], "Ga2": [4.67, 2.75, 1.48], "Ga3": [8.18, 0.43, 5.32], "Ga4": [5.01, 9.77, 6.33], "Ga5": [0.41, 10.18, 9.8], "Ga6": [4.98, 7.7, 8.51], "Ga7": [7.88, 6.59, 10.1], "Ga8": [2.89, 10.76, 1.01], "Ga9": [5.82, 5.01, 3.67], "Ga10": [0.45, 5.38, 10.34], "Ga11": [8.26, 3.6, 6.56], "Ga12": [8.92, 6.56, 2.73], "Ga13": [7.44, 6.81, 6.64], "Ga14": [8.37, 9.06, 1.46], "In15": [-0.2, 1.94, 5.29], "In16": [5.55, 2.37, 5.08], "In17": [5.66, 10.84, 2.97], "In18": [5.35, 5.43, 0.11], "In19": [1.69, 7.91, 7.05], "In20": [1.86, 0.28, 6.72], "In21": [2.35, 1.67, 3.27], "In22": [3.07, 6.03, 2.58], "In23": [0.12, 4.09, 2.6], "In24": [2.75, 7.51, -0.29], "In25": [2.45, 4.02, 5.53], "In26": [0.57, 8.9, 2.4], "In27": [7.82, 9.44, 8.82], "In28": [8.68, 3.73, 10.2], "In29": [10.15, 1.23, 0.97], "O30": [9.84, 9.07, 9.24], "O31": [10.08, 5.34, 3.38], "O32": [4.79, 6.64, 4.02], "O33": [7.09, 9.92, 10.76], "O34": [3.82, 6.34, 9.24], "O35": [3.52, 3.52, 7.54], "O36": [9.29, 3.31, 8.1], "O37": [1.39, 9.42, 11.23], "O38": [9.79, 8.13, 3.26], "O39": [4.58, 4.26, 5.17], "O40": [9.6, 5.67, 9.81], "O41": [1.33, 4.12, 9.21], "O42": [6.87, 3.57, 4.03], "O43": [8.33, 0.29, 7.45], "O44": [0.33, 1.56, 7.42], "O45": [2.93, 1.9, 1.26], "O46": [1.66, 6.07, 0.93], "O47": [4.3, 7.04, 1.15], "O48": [4.81, 9.42, 4.46], "O49": [6.53, 3.07, 7.01], "O50": [3.78, 11.0, 7.17], "O51": [2.11, 4.25, 3.4], "O52": [8.77, 2.26, 5.42], "O53": [2.21, -0.34, 2.62], "O54": [9.93, 10.03, 1.48], "O55": [2.04, 1.89, 5.3], "O56": [8.43, 5.36, 6.09], "O57": [6.29, 0.52, 5.81], "O58": [7.02, 4.96, 10.36], "O59": [2.82, 0.84, 9.75], "O60": [5.72, 6.28, 7.21], "O61": [6.14, 7.41, 10.08], "O62": [4.22, 3.69, 10.53], "O63": [6.76, 8.94, 2.45], "O64": [2.45, 5.96, 6.43], "O65": [1.06, 6.87, 9.0], "O66": [7.18, 8.17, 5.47], "O67": [4.83, 4.52, 2.15], "O68": [5.95, 9.24, 7.88], "O69": [6.26, 1.79, 1.43], "O70": [7.18, 6.3, 3.23], "O71": [4.48, 1.68, 3.42], "O72": [1.47, 9.47, 5.53], "O73": [0.13, 1.08, 10.25], "O74": [8.47, 7.42, 11.72], "O75": [7.66, 0.65, 3.5], "O76": [-0.36, 7.47, 6.56], "O77": [9.75, 10.63, 5.23], "O78": [3.97, 8.96, 9.68], "O79": [1.44, 9.65, 8.36], "O80": [11.18, 1.84, 2.84], "O81": [5.44, 1.08, 9.13], "O82": [4.58, 10.18, 1.33], "O83": [0.31, 4.06, 5.92], "O84": [2.0, 7.68, 3.3], "O85": [8.15, 7.33, 8.29], "O86": [9.11, 3.06, 1.6], "O87": [3.84, 8.24, 6.88], "O88": [8.72, 1.49, -0.64], "O89": [0.32, 3.55, 0.58], "Zn90": [0.23, 3.51, 7.78], "Zn91": [1.79, 2.4, -0.31], "Zn92": [9.68, 1.3, 8.42], "Zn93": [5.19, 4.44, 7.19], "Zn94": [7.72, 2.47, 2.73], "Zn95": [6.65, 0.99, 10.67], "Zn96": [2.66, 5.19, 8.29], "Zn97": [6.65, 1.21, 7.69], "Zn98": [10.31, 8.85, 5.02], "Zn99": [5.57, 8.6, 0.63], "Zn100": [10.29, 5.62, 5.32], "Zn101": [4.0, 2.49, 9.1], "Zn102": [2.89, 9.17, 4.14], "Zn103": [4.2, 6.64, 5.83], "Zn104": [10.15, 7.34, 8.29], "In105": [6.26, 7.88, 3.9]}}, "gap_in_hse06_ev": 2.77, "gap_in_r2scan_ev": 1.57, "levels": [{"charges": "+1/0", "above_valence_edge_in_hse06_ev": 0.24, "below_conduction_edge_in_hse06_ev": 2.53, "above_valence_edge_in_r2scan_ev": -0.52, "notes_on_hse06": ["Here the spin changes on the atoms beside the In, and hardly on the In itself."]}, {"charges": "0/−1", "above_valence_edge_in_hse06_ev": null, "below_conduction_edge_in_hse06_ev": null, "notes_on_hse06": ["Here there is no value, as a carrier is spread over the cell at charge −1."]}, {"charges": "−1/−2", "above_valence_edge_in_hse06_ev": null, "below_conduction_edge_in_hse06_ev": null, "notes_on_hse06": ["Here there is no value, as a carrier is spread over the cell at charge −1."]}, {"charges": "0/−2", "above_valence_edge_in_hse06_ev": 3.92, "below_conduction_edge_in_hse06_ev": -1.15, "above_valence_edge_in_r2scan_ev": 2.9, "notes_on_hse06": ["Here it lies above the conduction edge, so charge −2 is at best metastable."]}], "vertical_levels": [{"from_charge": "+1", "to_charge": "0", "above_valence_edge_in_hse06_ev": 1.83, "below_conduction_edge_in_hse06_ev": 0.94}, {"from_charge": "−2", "to_charge": "−1", "above_valence_edge_in_hse06_ev": 2.07, "below_conduction_edge_in_hse06_ev": 0.7}], "states_in_hse06": [{"charge": "+1", "unpaired_electrons": 1, "carriers": "on or beside the defect", "lowest_of_the_charges_tried_at_fermi_levels": "below 0.24 eV", "formation_energy_in_r2scan_ev": 1.47, "correction_included_in_hse06_ev": 0.25, "bonds_of_the_added_In": "O at 2.03, O at 2.07, O at 2.09, O at 2.16, O at 2.16 Å", "atoms_with_most_spin": [{"atom": "O66", "spin": 0.65, "from_the_added_atom_angstrom": 2.2, "bonds": "Ga at 1.88, In at 2.16 Å"}, {"atom": "O68", "spin": 0.34, "from_the_added_atom_angstrom": 3.8, "bonds": "Ga at 1.92, Ga at 1.99, In at 2.15 Å"}], "other_minima": [{"uncorrected_energy_over_this_in_hse06_ev": -0.27, "unpaired_electrons": 1, "carriers": "some trapped elsewhere in the film"}, {"uncorrected_energy_over_this_in_hse06_ev": 0.35, "unpaired_electrons": 1}], "unpaired_electrons_tried_in_either_method": [1], "starts": {"HSE06": 4, "r²SCAN": 13}, "largest_force_ev_per_angstrom": 0.033, "relaxed_positions_of_atoms_that_moved_over_0.15_angstrom": {"Ga1": [3.75, 10.62, 8.99], "Ga13": [7.47, 6.69, 6.78], "Ga14": [8.38, 9.09, 1.31], "O32": [4.68, 6.53, 4.03], "O33": [7.11, 9.92, 10.6], "O63": [6.81, 9.09, 2.29], "O66": [7.3, 8.21, 5.7], "O68": [6.13, 8.99, 7.55]}}, {"charge": "0", "unpaired_electrons": 0, "lowest_of_the_charges_tried_at_fermi_levels": "above 0.24 eV", "formation_energy_in_r2scan_ev": 0.95, "bonds_of_the_added_In": "O at 2.04, O at 2.07, O at 2.10, O at 2.12, O at 2.20 Å", "unpaired_electrons_tried_in_either_method": [0], "starts": {"HSE06": 1, "r²SCAN": 7}, "largest_force_ev_per_angstrom": 0.016, "relaxed_positions_of_atoms_that_moved_over_0.15_angstrom": {"O63": [6.81, 9.07, 2.3], "O66": [7.67, 8.14, 5.49], "O68": [6.01, 9.15, 7.76], "Zn98": [9.68, 8.69, 5.1]}}, {"charge": "−1", "unpaired_electrons": 1, "carriers": "some spread over the cell", "bonds_of_the_added_In": "O at 2.04, O at 2.07, O at 2.11, O at 2.12, O at 2.21 Å", "atoms_with_most_spin": [{"atom": "In26", "spin": 0.03, "from_the_added_atom_angstrom": 5.5, "bonds": "O at 2.07, O at 2.12, O at 2.16, O at 2.19, O at 2.33 Å"}], "unpaired_electrons_tried_in_either_method": [1], "starts": {"HSE06": 2, "r²SCAN": 12}, "largest_force_ev_per_angstrom": 0.013, "relaxed_positions_of_atoms_that_moved_over_0.15_angstrom": {"O63": [6.81, 9.06, 2.29], "O66": [7.67, 8.15, 5.5], "O68": [6.01, 9.16, 7.76], "Zn98": [9.69, 8.69, 5.1]}}, {"charge": "−2", "unpaired_electrons": 0, "carriers": "on or beside the defect", "formation_energy_in_r2scan_ev": 6.76, "correction_included_in_hse06_ev": 0.28, "bonds_of_the_added_In": "O at 2.15, O at 2.15, O at 2.20, O at 2.33, O at 2.42, Ga at 2.69 Å", "other_minima": [{"uncorrected_energy_over_this_in_hse06_ev": -0.56, "unpaired_electrons": 0, "carriers": "some spread over the cell"}, {"uncorrected_energy_over_this_in_hse06_ev": 0.4, "unpaired_electrons": 2, "carriers": "some away from the defect"}], "unpaired_electrons_tried_in_either_method": [0, 2], "starts": {"HSE06": 3, "r²SCAN": 19}, "largest_force_ev_per_angstrom": 0.039, "relaxed_positions_of_atoms_that_moved_over_0.15_angstrom": {"Ga3": [8.28, 0.27, 5.32], "Ga4": [4.9, 9.87, 6.38], "Ga13": [7.32, 6.73, 6.55], "In20": [1.69, 0.24, 6.61], "In27": [7.81, 9.41, 8.67], "O50": [3.63, 11.0, 7.19], "O60": [5.65, 6.2, 7.34], "O66": [7.93, 9.23, 5.46], "O70": [7.22, 6.29, 3.04], "O75": [7.61, 0.77, 3.58], "O77": [10.05, 10.77, 5.2], "Zn98": [9.86, 8.84, 5.1], "In105": [6.62, 8.0, 4.28]}}]}